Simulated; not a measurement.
{"step": "CH3OH* + Cl* → CH3O* + HCl*", "face": "Co(0001)", "about": "Part of a network of reactions for the thermal atomic layer deposition of Co on itself. The slab was cut from the crystal at rev-vdW-DF2's lattice (a = 2.478, c = 4.003 Å), and is 6.0 Å thick, with its lowest 50% of atoms held. It's a magnet in rev-vdW-DF2, with up to 1.7 μB on an atom, and the learned potentials that proposed its structures take no spin. In rev-vdW-DF2's tests of this slab with Cl, CO and an adatom, a finer k-mesh than the energies' moved an energy of adsorption by up to 0.02 eV (1.2%), a wider cell (where the site was the same) by 0.01 eV (0.7%), and more held layers by 0.02 eV (0.9%), where the percentages are of those energies' mean size. r²SCAN+rVV10 makes the clean slab a stronger magnet than rev-vdW-DF2 does (1.80 μB an atom against 1.67), and can stand apart on it: counted from CH₄ and H₂, it puts a C atom 0.67 eV higher, against at most 0.13 on the pure metals without spin.", "method": "Plane-wave PAW DFT in our DFT code. rev-vdW-DF2 made the structures and vibrations, from starts that learned potentials proposed, and r²SCAN+rVV10, optB88-vdW and RPBE are single points on those structures. optB88-vdW is close kin to rev-vdW-DF2, so their agreement shows little, and RPBE has no dispersion, so it binds large fragments too weakly. A star marks what is adsorbed. Each fragment is alone in its cell on a clean face, where a film that grows is crowded and rough. Energies are electronic, with no zero-point energy unless they say so. The slab is Co64, with its lowest 32 atoms held, in a cell of 0.85 nm² by 22.5 Å, with a dipole correction. Its k-mesh is 2×2 shifted for structures and 3×3 shifted for energies, which are extrapolated from a Gaussian smearing of 0.2 eV. Each energy had a search for lower electronic states. rev-vdW-DF2's also tested for a magnet, and the other methods have spin only where it found one. Wavenumbers are with the slab held still, so by the reduced mass the stretch of a bond to one of its atoms is too low, by up to about half where that atom is much the lighter. Reactants and products are each at their lowest found, and apart, from runs that aren't among those timed here. Atoms count as bonded within 1.22 times the sum of their covalent radii plus 0.1 Å, and hollows of different stacking aren't told apart.", "search": "The learned potential PET-MAD began 36 scans and 80 guesses with the bonds half made, and refined the lowest. DFT tried 1 of the lowest paths, and a lower one may exist. Moves between sites and conformers are taken to be faster than the step. One calculator jumped between all these structures, which is the likely cause of any warning on its trajectory's energy.", "known_errors": ["Against 15 barriers of small molecules on Ru, Rh, Ir and NiAl, derived from measurements (three are those of functionals that match molecular beams, one of them RPBE), the mean absolute error was 0.41 eV (46% of the mean size) in rev-vdW-DF2, 0.50 (55%) in r²SCAN+rVV10, 0.35 (39%) in optB88-vdW and 0.16 (18%) in RPBE. On average rev-vdW-DF2 put the 7 from the gas 0.56 eV (77%) too low, the 5 splittings on the surface 0.29 eV (31%) too low and the 3 recombinations 0.28 eV (22%) too high. In rev-vdW-DF2, 29 differences between them of over 0.2 eV (0.87 on average) were 58% off, and 86% had the right sign. So rev-vdW-DF2 missed our pass mark (0.2 eV and 25%, with differences under 50% off and 85% right in sign). RPBE met it. Trends between faces are barely tested. No measured case had a halogen, a precursor or a large ligand, or was on Mo or a silicide.", "A random 162 steps were searched again on PET-MAD alone, about three times as hard and from another seed. In rev-vdW-DF2 its top was over 0.1 eV lower (about 14% of a typical barrier) in 24, and that much higher in 11. Only 10 of the lower ones were converged saddles that lead to the products, and those were at most 0.5 eV lower.", "As a test of the program alone, VASP made r²SCAN+rVV10 single points on the same structures for 1099 steps of smaller fragments without spin. Its barriers differed from our DFT code's by a mean 0.004 eV (0.6% of their mean size), and by at most 0.03."], "outcome": "The top is a saddle that was converged on DFT's forces, with a negative curvature along its mode. DFT relaxations from its two sides gave the structures before and after it. Those could stop at 0.05 eV/Å, so either may be a shelf and no true minimum.", "top_above_the_reactants_eV": {"rev-vdW-DF2": 1.23, "r²SCAN+rVV10": 1.34, "optB88-vdW": 1.19, "RPBE": 1.3, "range": "0.15 eV, 12% of their mean size (0.15 eV without RPBE)"}, "reaction_energy_eV": {"rev-vdW-DF2": 1.03, "r²SCAN+rVV10": 1.05, "optB88-vdW": 0.99, "RPBE": 1.04, "range": "0.06 eV, 6% of their mean size (0.06 eV without RPBE)", "signs": "agree"}, "rates": {"about": "By transition-state theory, at kT/h over the highest in free energy of the top and the two sides, with no tunnelling, diffusion or count of equivalent paths. Where two fragments meet, a constant is per site, and is to be multiplied by both coverages. The adsorbate's atoms vibrate harmonically on a rigid slab, with imaginary modes and those under 50 cm⁻¹ raised to that, which understates the entropy of what is loosely bound.", "°C": [200, 300, 400], "forward": {"rev-vdW-DF2_zero_point_change_to_the_top_eV": -0.15, "rev-vdW-DF2_prefactor_over_the_top_at_300_°C_per_s": "1.2e+13", "log10_rate_constant_per_s": {"rev-vdW-DF2": [1.5, 3.6, 5.0], "r²SCAN+rVV10": [0.3, 2.6, 4.2], "optB88-vdW": [1.9, 3.9, 5.3], "RPBE": [0.7, 2.9, 4.5], "range": [1.6, 1.3, 1.1], "range_without_RPBE": [1.6, 1.3, 1.1]}}, "backward": {"rev-vdW-DF2_zero_point_change_to_the_top_eV": -0.02, "rev-vdW-DF2_prefactor_over_the_top_at_300_°C_per_s": "2.0e+12", "log10_rate_constant_per_s": {"rev-vdW-DF2": [10.4, 10.7, 11.0], "r²SCAN+rVV10": [9.4, 9.9, 10.3], "optB88-vdW": [10.5, 10.8, 11.0], "RPBE": [9.8, 10.2, 10.5], "range": [1.1, 0.9, 0.7], "range_without_RPBE": [1.1, 0.9, 0.7]}}}, "in_rev-vdW-DF2": {"apart": {"CH3OH*": "O to 1 Co", "Cl*": "Cl to 3 Co", "CH3O*": "O to 3 Co", "HCl*": "Cl to 1 Co"}, "along_the_path": {"before": {"eV_against_the_top_on_the_structures_mesh": -1.25, "parting_O5–H6_Å": 0.98, "forming_H6–Cl7_Å": 2.67, "bonded": "O to 1 Co; Cl to 3 Co"}, "top": {"eV_against_the_top_on_the_structures_mesh": 0.0, "parting_O5–H6_Å": 1.99, "forming_H6–Cl7_Å": 1.33, "bonded": "O to 3 Co"}, "after": {"eV_against_the_top_on_the_structures_mesh": -0.2, "parting_O5–H6_Å": 3.92, "forming_H6–Cl7_Å": 1.34, "bonded": "O to 3 Co"}}, "at_the_top": {"bonds_to_the_slab_Å": {"O5–Co(s)": [2.03, 2.04, 2.07]}, "own_bonds_Å": {"C1–H2": 1.1, "C1–H3": 1.1, "C1–H4": 1.1, "C1–O5": 1.45, "H6–Cl7": 1.33}, "bader_charge_e": -0.6, "bader_charges_e": {"C1": 0.45, "H2": 0.03, "H3": 0.02, "H4": 0.03, "O5": -1.1, "H6": 0.32, "Cl7": -0.34}, "work_function_eV": {"clean": 5.21, "with_it": 4.57}, "d_band_centre_of_the_bonded_atoms_when_clean_eV": -1.39, "moment_of_the_cell_μB": {"clean": 106.89, "with_it": 106.87}, "largest_move_of_a_slab_atom_Å": 0.08, "wavenumbers_cm-1": "179i 39 65 71 93 105 163 226 285 305 413 944 1121 1126 1409 1428 1439 2386 2924 3001 3007", "structure_Å": "C1 0.00 0.00 2.84; H2 0.32 1.05 2.85; H3 -0.86 -0.12 3.52; H4 0.83 -0.64 3.17; O5 -0.39 -0.37 1.50; H6 -1.75 -1.65 2.17; Cl7 -2.86 -2.05 2.77; Co(s) 0.87 0.30 0.04; Co(s) -0.35 -1.87 0.06; Co(s) -1.64 0.35 0.07"}}, "run_times": ["a search for a fragment's poses with the learned potential PET-MAD (70 atoms): 255 s on 16 vCPUs (Intel Xeon).", "a search for a step's saddles with the learned potential PET-MAD (71 atoms): 1,515 s on 16 vCPUs (Intel Xeon).", "rev-vdW-DF2 search for a saddle and its ends in our DFT code, with the learned potential PET-MAD choosing the steps (71 atoms): 3,549 s on 16 vCPUs (Intel Xeon).", "rev-vdW-DF2 relaxation of a slab in our DFT code (64 atoms): 82 s on 16 vCPUs (Intel Xeon).", "rev-vdW-DF2 single point on a slab in our DFT code, with a search for lower electronic states, 3 runs (64 to 71 atoms): 138 to 321 s each on 16 vCPUs (Intel Xeon).", "r²SCAN+rVV10 single point on a slab in our DFT code, with a search for lower electronic states, 2 runs (64 to 71 atoms): 241 to 312 s each on 16 vCPUs (AMD EPYC).", "optB88-vdW single point on a slab in our DFT code, with a search for lower electronic states, 2 runs (64 to 71 atoms): 211 to 277 s each on 16 vCPUs (AMD EPYC, Intel Xeon).", "RPBE single point on a slab in our DFT code, with a search for lower electronic states, 2 runs (64 to 71 atoms): 109 to 124 s each on 16 vCPUs (AMD EPYC).", "rev-vdW-DF2 force constants of an adsorbate by finite differences in our DFT code, 2 runs (71 atoms): 533 to 690 s each on 16 vCPUs (AMD EPYC, Intel Xeon)."]}